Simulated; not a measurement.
{"formula": "C38H30CuN4O4", "space_group": "P-1", "property": "band gap", "method": {"name": "HSE06, without phonons or spin–orbit coupling", "program": "dft", "known_error": "In our tests on nine magnetic oxides of copper, HSE06's gap was always wider than the measured one, by 1.4 eV on average."}, "notes": ["The least direct gap is taken within one spin.", "Excitations within a partly filled d shell can absorb light far below this gap.", "Coordinates of k are in the reciprocal axes of the conventional cell.", "The remaining notes are on the crystal's structure and ground state.", "r²SCAN binds monovalent Cu in oxides too weakly against divalent Cu and the metal, by about 0.1 eV for each Cu atom in our test against measurement. So it makes Cu₂O unstable against CuO and Cu, though the real one is stable.", "r²SCAN+rVV10 can choose the wrong magnetic order, or give one to a crystal that really has none."], "caution": "The crystal's structure or ground state is in some doubt; see the notes after the results.", "structure": {"cell": {"a": 8.482, "b": 8.332, "c": 10.904, "alpha": 94.91, "beta": 68.8, "gamma": 83.28}, "sites": [["N", "2i", 0.1325, 0.0924, 0.0969], ["N", "2i", 0.3209, 0.7529, 0.8654], ["H", "2i", -0.0177, 0.6177, 0.6196], ["H", "2i", -0.0179, 0.3997, 0.1481], ["H", "2i", 0.1061, 0.6304, 0.0428], ["H", "2i", 0.1987, 0.3715, 0.5061], ["H", "2i", 0.2505, 0.0843, 0.2293], ["H", "2i", 0.2749, 0.2762, 0.6895], ["H", "2i", 0.2371, 0.6896, 0.6604], ["H", "2i", 0.3105, 0.4673, 0.2082], ["H", "2i", 0.3544, 0.963, 0.3335], ["H", "2i", 0.3054, 0.9555, 0.8038], ["H", "2i", 0.3599, 0.3098, 0.2943], ["H", "2i", 0.3896, 0.5123, 0.3335], ["H", "2i", 0.4197, 0.8625, 0.5148], ["H", "2i", 0.4171, 0.6876, 0.1671], ["H", "2i", 0.4594, 0.0847, 0.9391], ["Cu", "1a", 0, 0, 0], ["C", "2i", 0.023, 0.7489, 0.4524], ["C", "2i", 0.0667, 0.14, 0.7557], ["C", "2i", 0.0649, 0.6926, 0.5568], ["C", "2i", 0.0779, 0.9084, 0.2641], ["C", "2i", 0.1223, 0.2941, 0.5703], ["C", "2i", 0.1144, 0.3821, 0.0794], ["C", "2i", 0.126, 0.8501, 0.3688], ["C", "2i", 0.165, 0.2426, 0.6707], ["C", "2i", 0.1606, 0.0309, 0.1941], ["C", "2i", 0.1836, 0.511, 0.0194], ["C", "2i", 0.2062, 0.7317, 0.5792], ["C", "2i", 0.2123, 0.227, 0.0486], ["C", "2i", 0.2701, 0.8881, 0.3946], ["C", "2i", 0.3088, 0.8304, 0.497], ["C", "2i", 0.3512, 0.4877, 0.9247], ["C", "2i", 0.383, 0.2049, 0.9628], ["C", "2i", 0.399, 0.4191, 0.2528], ["C", "2i", 0.4215, 0.6169, 0.8472], ["C", "2i", 0.4509, 0.3338, 0.9014], ["O", "2i", 0.1202, 0.094, 0.847], ["O", "2i", 0.3997, 0.8645, 0.7846]], "relaxed_in": "r²SCAN+rVV10", "starting_structure": "a measured one from the Crystallography Open Database"}, "values": {"band_gap_eV": 2.79, "gap_type": "between opposite spins", "valence_top_at": "zone-boundary point k = (0, 0.5, −0.5)", "conduction_bottom_at": "Γ", "least_direct_gap_eV": 2.87, "least_direct_gap_at": "zone-boundary point k = (0.5, 0, 0.5)", "sizes_of_the_largest_moments_within_atomic_spheres_μB": {"Cu": 0.7}}, "ground_state": {"method": "r²SCAN+rVV10", "program": "dft", "energy_above_hull_meV_per_atom": 234, "band_gap_eV": 1.53, "magnetic_order": "ferromagnetic", "kind_of_order_is_decided_in_this_method": false}, "notes_on_the_results": {"notes": ["The valence top is in the minority spin, and the conduction bottom in the other.", "The remaining notes are on the crystal's structure and ground state.", "Its volume ends 5% smaller than in the measured structure from which it began. The calculation leaves out thermal and zero-point expansion.", "The magnetic order is undecided, since the lowest states are too close to rank with confidence. The spins lie 8.3 Å or more apart and hardly couple, so they would be paramagnetic at all but the lowest temperatures."]}, "run_times": {"this_property": ["HSE06 single point with band energies (77 atoms, 12 k-points, bands at 7 k-points, spin-polarised): 90 s on 32 vCPUs (Intel Xeon)."]}}